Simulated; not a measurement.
{"material": "amorphous B₀.₈Zn₀.₂O₁.₄ on GaN", "family": "amorphous insulators on GaN and silicon carbide", "design": {"channel": "GaN", "host": "B", "guest": "Zn", "share": 0.2, "nitrogen": 0}, "what": "one periodic stack of amorphous B₀.₈Zn₀.₂O₁.₄ and GaN(0001), with two interfaces", "formula": "Ga120Zn12B48H18N120O93", "method": "Quenched from the melt with the learned potential PET-MAD, and partly relaxed in r²SCAN with the channel's inner planes held. The barriers use this stack's line-up, HSE06 edges for the channel, and dielectric-dependent PBE0 edges for the vibrating glass. The channel is two mirrored halves, whose backs are capped with hydrogen and face each other across a gap.", "check_against_measurements": {"summary": "Barriers for holes were compared with 18 photoemission values from three groups, mostly of simple oxides on GaN. A change of insulator within one group's values was 0.63 eV off, against 1.03 eV for predicting no change, but among the metal oxides alone it was hardly better than predicting no change. Barriers for electrons failed the same check (1.6 eV off, no better than no change), and oxynitrides, the interface's own dipole and the other properties are unchecked.", "properties": {"barrier for holes": {"bar": "missed, with an error in a change of 0.63 eV, where 0.5 was allowed and predicting no change gives 1.03", "least_change_taken_as_resolved": "0.65 eV"}}, "failed": {"barrier for electrons": "an error in a change of 1.63 eV, against a bar of 0.50 and 1.60 for predicting no change"}}, "known_limit": "Against 12 measured cases on GaN and SiC, ten of this method's conduction edges were within about 0.8 eV, as often high as low. MgO's was about 3 eV too low, and that of an oxide of Al and Ti 1.5 eV too high. So a change in the barrier for electrons between insulators was no better than predicting none.", "caveats": ["By our own rule, a cell is partly crystallised if its cations' strongest Bragg peak is over half a perfect crystal's. Glassy ones have 0.15 to 0.4 of it, and some lie between.", "The hybrid's gaps of these glasses can miss those of real films by about 2 eV either way. Silica's is 9.9 eV against a measured 8.9 (Afanas'ev and Stesmans, 2000), and MgO's barriers on GaN are 2.3 eV for holes and 0.1 for electrons, against a measured 1.2 and 2.8 (Supardan and colleagues, 2019)."], "quench_ps": 13.8, "partly_crystallised": false, "strongest_bragg_peak_of_the_cations": 0.173, "barriers_ev": {"electrons": 4.123, "holes": 1.176}, "r2scan_gap_at_one_k_point_ev": 0.485, "largest_force_left_ev_angstrom": 0.405, "structure_from_learned_potential": {"lattice_angstrom": [[9.567, 5.524, 0.0], [-9.567, 5.524, 0.0], [0.0, 0.0, 49.662]], "sites_fractional": [["Ga", 0.0048, 0.499, 0.5656], ["Ga", 0.1595, 0.8324, 0.5622], ["Ga", 0.9986, 0.9946, 0.5628], ["Ga", 0.1609, 0.3322, 0.5644], ["Ga", 0.3372, 0.6704, 0.5649], ["Ga", 0.3366, 0.1731, 0.5631], ["Ga", 0.5056, 0.4996, 0.5626], ["Ga", 0.6594, 0.8289, 0.5639], ["Ga", 0.4942, 0.0, 0.5647], ["Ga", 0.6766, 0.3274, 0.5659], ["Ga", 0.8268, 0.6609, 0.564], ["Ga", 0.8327, 0.1642, 0.5639], ["N", 0.1693, 0.6689, 0.5524], ["N", 0.3266, 0.0019, 0.5514], ["N", 0.1665, 0.1681, 0.5521], ["N", 0.3341, 0.4987, 0.5536], ["N", 0.4975, 0.8364, 0.551], ["N", 0.5088, 0.3328, 0.5521], ["N", 0.6648, 0.6659, 0.5504], ["N", 0.8315, 0.9954, 0.5526], ["N", 0.664, 0.1591, 0.5511], ["N", 0.8376, 0.4985, 0.5528], ["N", 0.9917, 0.8265, 0.5506], ["N", 0.9971, 0.3314, 0.5509], ["Ga", 0.1669, 0.6664, 0.5127], ["Ga", 0.3331, 0.0003, 0.5121], ["Ga", 0.1668, 0.1672, 0.5123], ["Ga", 0.3333, 0.5001, 0.5129], ["Ga", 0.4997, 0.8342, 0.5123], ["Ga", 0.5021, 0.3331, 0.5124], ["Ga", 0.667, 0.6671, 0.5118], ["Ga", 0.8326, 0.9994, 0.5126], ["Ga", 0.6661, 0.1656, 0.5124], ["Ga", 0.8341, 0.4994, 0.5131], ["Ga", 0.9985, 0.832, 0.5117], ["Ga", 0.9992, 0.3333, 0.5122], ["N", 0.0, 0.5, 0.4998], ["N", 0.1667, 0.8333, 0.4998], ["N", 0.0, 0.0, 0.4998], ["N", 0.1667, 0.3333, 0.4998], ["N", 0.3333, 0.6667, 0.4998], ["N", 0.3333, 0.1667, 0.4998], ["N", 0.5, 0.5, 0.4998], ["N", 0.6667, 0.8333, 0.4998], ["N", 0.5, 0.0, 0.4998], ["N", 0.6667, 0.3333, 0.4998], ["N", 0.8333, 0.6667, 0.4998], ["N", 0.8333, 0.1667, 0.4998], ["Ga", 0.0, 0.5, 0.4604], ["Ga", 0.1667, 0.8333, 0.4604], ["Ga", 0.0, 0.0, 0.4604], ["Ga", 0.1667, 0.3333, 0.4604], ["Ga", 0.3333, 0.6667, 0.4604], ["Ga", 0.3333, 0.1667, 0.4604], ["Ga", 0.5, 0.5, 0.4604], ["Ga", 0.6667, 0.8333, 0.4604], ["Ga", 0.5, 0.0, 0.4604], ["Ga", 0.6667, 0.3333, 0.4604], ["Ga", 0.8333, 0.6667, 0.4604], ["Ga", 0.8333, 0.1667, 0.4604], ["N", 0.1667, 0.6667, 0.4475], ["N", 0.3333, 1.0, 0.4475], ["N", 0.1667, 0.1667, 0.4475], ["N", 0.3333, 0.5, 0.4475], ["N", 0.5, 0.8333, 0.4475], ["N", 0.5, 0.3333, 0.4475], ["N", 0.6667, 0.6667, 0.4475], ["N", 0.8333, 1.0, 0.4475], ["N", 0.6667, 0.1667, 0.4475], ["N", 0.8333, 0.5, 0.4475], ["N", 0.0, 0.8333, 0.4475], ["N", 1.0, 0.3333, 0.4475], ["Ga", 0.1667, 0.6667, 0.4081], ["Ga", 0.3333, 1.0, 0.4081], ["Ga", 0.1667, 0.1667, 0.4081], ["Ga", 0.3333, 0.5, 0.4081], ["Ga", 0.5, 0.8333, 0.4081], ["Ga", 0.5, 0.3333, 0.4081], ["Ga", 0.6667, 0.6667, 0.4081], ["Ga", 0.8333, 1.0, 0.4081], ["Ga", 0.6667, 0.1667, 0.4081], ["Ga", 0.8333, 0.5, 0.4081], ["Ga", 0.0, 0.8333, 0.4081], ["Ga", 1.0, 0.3333, 0.4081], ["N", 0.0, 0.5, 0.3952], ["N", 0.1667, 0.8333, 0.3952], ["N", 0.0, 0.0, 0.3952], ["N", 0.1667, 0.3333, 0.3952], ["N", 0.3333, 0.6667, 0.3952], ["N", 0.3333, 0.1667, 0.3952], ["N", 0.5, 0.5, 0.3952], ["N", 0.6667, 0.8333, 0.3952], ["N", 0.5, 0.0, 0.3952], ["N", 0.6667, 0.3333, 0.3952], ["N", 0.8333, 0.6667, 0.3952], ["N", 0.8333, 0.1667, 0.3952], ["Ga", 0.0, 0.5, 0.3558], ["Ga", 0.1667, 0.8333, 0.3558], ["Ga", 0.0, 0.0, 0.3558], ["Ga", 0.1667, 0.3333, 0.3558], ["Ga", 0.3333, 0.6667, 0.3558], ["Ga", 0.3333, 0.1667, 0.3558], ["Ga", 0.5, 0.5, 0.3558], ["Ga", 0.6667, 0.8333, 0.3558], ["Ga", 0.5, 0.0, 0.3558], ["Ga", 0.6667, 0.3333, 0.3558], ["Ga", 0.8333, 0.6667, 0.3558], ["Ga", 0.8333, 0.1667, 0.3558], ["N", 0.1667, 0.6667, 0.3429], ["N", 0.3333, 1.0, 0.3429], ["N", 0.1667, 0.1667, 0.3429], ["N", 0.3333, 0.5, 0.3429], ["N", 0.5, 0.8333, 0.3429], ["N", 0.5, 0.3333, 0.3429], ["N", 0.6667, 0.6667, 0.3429], ["N", 0.8333, 1.0, 0.3429], ["N", 0.6667, 0.1667, 0.3429], ["N", 0.8333, 0.5, 0.3429], ["N", 0.0, 0.8333, 0.3429], ["N", 1.0, 0.3333, 0.3429], ["H", 0.3333, 1.0, 0.3224], ["H", 0.1667, 0.1667, 0.3224], ["H", 0.3333, 0.5, 0.3224], ["H", 0.5, 0.8333, 0.3224], ["H", 0.6667, 0.6667, 0.3224], ["H", 0.6667, 0.1667, 0.3224], ["H", 0.8333, 0.5, 0.3224], ["H", 0.0, 0.8333, 0.3224], ["H", 1.0, 0.3333, 0.3224], ["Ga", 0.0011, 0.4993, 0.0001], ["Ga", 0.1688, 0.8366, 0.9997], ["Ga", 0.0012, 0.002, 0.9995], ["Ga", 0.1756, 0.3359, 0.9998], ["Ga", 0.3351, 0.6697, 0.0071], ["Ga", 0.332, 0.1616, 0.9986], ["Ga", 0.5028, 0.5094, 0.0014], ["Ga", 0.6664, 0.8364, 0.0004], ["Ga", 0.4986, 0.002, 0.9974], ["Ga", 0.6703, 0.3417, 0.9998], ["Ga", 0.8337, 0.6681, 0.0025], ["Ga", 0.8316, 0.1626, 0.9981], ["N", 0.1662, 0.6683, 0.013], ["N", 0.3341, 0.0008, 0.0135], ["N", 0.1691, 0.1662, 0.0125], ["N", 0.333, 0.503, 0.0151], ["N", 0.4994, 0.8382, 0.0134], ["N", 0.4978, 0.3345, 0.0114], ["N", 0.6686, 0.6722, 0.014], ["N", 0.8363, 0.001, 0.0134], ["N", 0.6666, 0.1703, 0.011], ["N", 0.8369, 0.5007, 0.0139], ["N", 0.0024, 0.8358, 0.0126], ["N", 0.0027, 0.3313, 0.0108], ["Ga", 0.165, 0.6672, 0.0529], ["Ga", 0.3339, 0.0005, 0.0521], ["Ga", 0.1672, 0.166, 0.0518], ["Ga", 0.3329, 0.4988, 0.0538], ["Ga", 0.5018, 0.8362, 0.0529], ["Ga", 0.4992, 0.3324, 0.0516], ["Ga", 0.6669, 0.6679, 0.0528], ["Ga", 0.8345, 0.0006, 0.0521], ["Ga", 0.6667, 0.1669, 0.0511], ["Ga", 0.8335, 0.4994, 0.0527], ["Ga", 0.0009, 0.8346, 0.0521], ["Ga", 0.0, 0.3322, 0.0513], ["N", 0.0, 0.5, 0.0652], ["N", 0.1667, 0.8333, 0.0652], ["N", 0.0, 0.0, 0.0652], ["N", 0.1667, 0.3333, 0.0652], ["N", 0.3333, 0.6667, 0.0652], ["N", 0.3333, 0.1667, 0.0652], ["N", 0.5, 0.5, 0.0652], ["N", 0.6667, 0.8333, 0.0652], ["N", 0.5, 0.0, 0.0652], ["N", 0.6667, 0.3333, 0.0652], ["N", 0.8333, 0.6667, 0.0652], ["N", 0.8333, 0.1667, 0.0652], ["Ga", 0.0, 0.5, 0.1046], ["Ga", 0.1667, 0.8333, 0.1046], ["Ga", 0.0, 0.0, 0.1046], ["Ga", 0.1667, 0.3333, 0.1046], ["Ga", 0.3333, 0.6667, 0.1046], ["Ga", 0.3333, 0.1667, 0.1046], ["Ga", 0.5, 0.5, 0.1046], ["Ga", 0.6667, 0.8333, 0.1046], ["Ga", 0.5, 0.0, 0.1046], ["Ga", 0.6667, 0.3333, 0.1046], ["Ga", 0.8333, 0.6667, 0.1046], ["Ga", 0.8333, 0.1667, 0.1046], ["N", 0.1667, 0.6667, 0.1175], ["N", 0.3333, 1.0, 0.1175], ["N", 0.1667, 0.1667, 0.1175], ["N", 0.3333, 0.5, 0.1175], ["N", 0.5, 0.8333, 0.1175], ["N", 0.5, 0.3333, 0.1175], ["N", 0.6667, 0.6667, 0.1175], ["N", 0.8333, 1.0, 0.1175], ["N", 0.6667, 0.1667, 0.1175], ["N", 0.8333, 0.5, 0.1175], ["N", 0.0, 0.8333, 0.1175], ["N", 1.0, 0.3333, 0.1175], ["Ga", 0.1667, 0.6667, 0.1569], ["Ga", 0.3333, 1.0, 0.1569], ["Ga", 0.1667, 0.1667, 0.1569], ["Ga", 0.3333, 0.5, 0.1569], ["Ga", 0.5, 0.8333, 0.1569], ["Ga", 0.5, 0.3333, 0.1569], ["Ga", 0.6667, 0.6667, 0.1569], ["Ga", 0.8333, 1.0, 0.1569], ["Ga", 0.6667, 0.1667, 0.1569], ["Ga", 0.8333, 0.5, 0.1569], ["Ga", 0.0, 0.8333, 0.1569], ["Ga", 1.0, 0.3333, 0.1569], ["N", 0.0, 0.5, 0.1698], ["N", 0.1667, 0.8333, 0.1698], ["N", 0.0, 0.0, 0.1698], ["N", 0.1667, 0.3333, 0.1698], ["N", 0.3333, 0.6667, 0.1698], ["N", 0.3333, 0.1667, 0.1698], ["N", 0.5, 0.5, 0.1698], ["N", 0.6667, 0.8333, 0.1698], ["N", 0.5, 0.0, 0.1698], ["N", 0.6667, 0.3333, 0.1698], ["N", 0.8333, 0.6667, 0.1698], ["N", 0.8333, 0.1667, 0.1698], ["Ga", 0.0, 0.5, 0.2092], ["Ga", 0.1667, 0.8333, 0.2092], ["Ga", 0.0, 0.0, 0.2092], ["Ga", 0.1667, 0.3333, 0.2092], ["Ga", 0.3333, 0.6667, 0.2092], ["Ga", 0.3333, 0.1667, 0.2092], ["Ga", 0.5, 0.5, 0.2092], ["Ga", 0.6667, 0.8333, 0.2092], ["Ga", 0.5, 0.0, 0.2092], ["Ga", 0.6667, 0.3333, 0.2092], ["Ga", 0.8333, 0.6667, 0.2092], ["Ga", 0.8333, 0.1667, 0.2092], ["N", 0.1667, 0.6667, 0.2221], ["N", 0.3333, 1.0, 0.2221], ["N", 0.1667, 0.1667, 0.2221], ["N", 0.3333, 0.5, 0.2221], ["N", 0.5, 0.8333, 0.2221], ["N", 0.5, 0.3333, 0.2221], ["N", 0.6667, 0.6667, 0.2221], ["N", 0.8333, 1.0, 0.2221], ["N", 0.6667, 0.1667, 0.2221], ["N", 0.8333, 0.5, 0.2221], ["N", 0.0, 0.8333, 0.2221], ["N", 1.0, 0.3333, 0.2221], ["H", 0.3333, 1.0, 0.2426], ["H", 0.1667, 0.1667, 0.2426], ["H", 0.3333, 0.5, 0.2426], ["H", 0.5, 0.8333, 0.2426], ["H", 0.6667, 0.6667, 0.2426], ["H", 0.6667, 0.1667, 0.2426], ["H", 0.8333, 0.5, 0.2426], ["H", 0.0, 0.8333, 0.2426], ["H", 1.0, 0.3333, 0.2426], ["O", 0.2054, 0.4643, 0.7247], ["O", 0.5464, 0.4203, 0.6777], ["B", 0.5223, 0.1832, 0.7703], ["O", 0.6579, 0.0874, 0.7301], ["B", 0.8267, 0.5856, 0.8278], ["O", 0.8661, 0.5107, 0.8819], ["Zn", 0.9975, 0.1463, 0.6224], ["B", 0.4953, 0.0502, 0.6275], ["O", 0.4592, 0.0031, 0.9618], ["O", 0.2652, 0.6957, 0.7132], ["O", 0.1119, 0.5945, 0.9209], ["B", 0.9414, 0.6453, 0.8721], ["O", 0.3293, 0.1229, 0.96], ["O", 0.4995, 0.7334, 0.6411], ["O", 0.8261, 0.6528, 0.9662], ["O", 0.6123, 0.7796, 0.5989], ["O", 0.0809, 0.2918, 0.7652], ["B", 0.4262, 0.3655, 0.616], ["Zn", 0.6431, 0.0535, 0.8586], ["O", 0.4871, 0.2829, 0.7743], ["B", 0.5468, 0.7431, 0.7089], ["O", 0.0821, 0.7437, 0.7148], ["B", 0.7304, 0.1954, 0.7484], ["O", 0.0075, 0.7582, 0.89], ["O", 0.3077, 0.9525, 0.9227], ["B", 0.9555, 0.8494, 0.8959], ["O", 0.3527, 0.233, 0.6022], ["O", 0.7839, 0.6345, 0.5998], ["O", 0.7944, 0.5256, 0.6706], ["B", 0.5852, 0.7881, 0.8344], ["Zn", 0.1102, 0.7748, 0.9279], ["O", 0.6398, 0.0961, 0.6298], ["B", 0.5956, 0.9469, 0.7357], ["O", 0.5709, 0.303, 0.8634], ["Zn", 0.631, 0.6111, 0.7943], ["O", 0.3082, 0.2427, 0.682], ["O", 0.4421, 0.977, 0.8818], ["O", 0.8117, 0.1228, 0.9623], ["O", 0.1262, 0.1096, 0.7584], ["O", 0.4389, 0.6398, 0.7234], ["O", 0.6522, 0.8746, 0.9657], ["B", 0.4124, 0.9139, 0.7696], ["Zn", 0.1201, 0.1051, 0.6842], ["B", 0.1704, 0.7749, 0.7886], ["B", 0.1382, 0.114, 0.7874], ["O", 0.7345, 0.4474, 0.83], ["O", 0.5328, 0.6903, 0.8145], ["B", 0.7612, 0.9883, 0.9542], ["B", 0.0118, 0.8162, 0.7123], ["O", 0.453, 0.171, 0.9037], ["B", 0.1159, 0.9476, 0.6101], ["O", 0.9795, 0.0506, 0.6543], ["O", 0.8345, 0.1634, 0.6015], ["Zn", 0.3483, 0.5413, 0.8058], ["B", 0.0573, 0.4924, 0.9418], ["O", 0.713, 0.7269, 0.7618], ["O", 0.8781, 0.7384, 0.7261], ["O", 0.0171, 0.5323, 0.9639], ["B", 0.341, 0.1343, 0.624], ["B", 0.4119, 0.3404, 0.6686], ["O", 0.6591, 0.5768, 0.6416], ["B", 0.3771, 0.9039, 0.6714], ["Zn", 0.5109, 0.2746, 0.9413], ["O", 0.5171, 0.8584, 0.8424], ["Zn", 0.6652, 0.1065, 0.6864], ["O", 0.4015, 0.924, 0.6435], ["O", 0.4902, 0.5447, 0.9661], ["O", 0.8286, 0.9581, 0.9335], ["B", 0.0986, 0.2046, 0.7479], ["Zn", 0.3619, 0.7954, 0.8648], ["O", 0.427, 0.0442, 0.7715], ["O", 0.5301, 0.4796, 0.6013], ["O", 0.462, 0.1601, 0.6343], ["O", 0.4398, 0.9973, 0.5995], ["O", 0.8134, 0.6611, 0.8076], ["B", 0.7769, 0.5327, 0.953], ["O", 0.6837, 0.3967, 0.9625], ["Zn", 0.97, 0.848, 0.8033], ["B", 0.1922, 0.751, 0.7016], ["O", 0.7129, 0.2944, 0.6004], ["O", 0.7371, 0.887, 0.6539], ["B", 0.8456, 0.0127, 0.6642], ["B", 0.793, 0.4685, 0.9053], ["B", 0.0716, 0.4027, 0.6138], ["B", 0.7829, 0.906, 0.8674], ["B", 0.9773, 0.3245, 0.7656], ["O", 0.9781, 0.4239, 0.7811], ["O", 0.0605, 0.504, 0.6009], ["O", 0.2678, 0.2148, 0.7968], ["B", 0.6078, 0.7834, 0.6597], ["O", 0.4077, 0.3672, 0.9324], ["O", 0.2124, 0.0262, 0.6294], ["O", 0.8701, 0.251, 0.7475], ["O", 0.1098, 0.2201, 0.9126], ["O", 0.0275, 0.019, 0.9622], ["O", 0.7096, 0.8155, 0.8459], ["O", 0.3891, 0.368, 0.6408], ["B", 0.5671, 0.2709, 0.8891], ["O", 0.9356, 0.6667, 0.8457], ["O", 0.8289, 0.5535, 0.9267], ["O", 0.5676, 0.7114, 0.6836], ["O", 0.6626, 0.2366, 0.7652], ["O", 0.1286, 0.836, 0.6001], ["O", 0.3647, 0.7023, 0.6023], ["O", 0.1411, 0.4325, 0.8935], ["O", 0.0423, 0.9297, 0.6999], ["B", 0.6663, 0.5052, 0.6642], ["B", 0.9479, 0.9617, 0.9394], ["O", 0.0485, 0.3681, 0.9376], ["B", 0.3291, 0.9833, 0.9532], ["O", 0.0296, 0.0368, 0.8032], ["O", 0.0028, 0.9027, 0.9213], ["O", 0.5073, 0.8871, 0.7566], ["B", 0.7981, 0.7372, 0.7447], ["O", 0.1325, 0.87, 0.7865], ["O", 0.0279, 0.3565, 0.6395], ["B", 0.0244, 0.384, 0.667], ["B", 0.3874, 0.4282, 0.9543], ["Zn", 0.2757, 0.8068, 0.6165], ["O", 0.7029, 0.2214, 0.84], ["O", 0.1993, 0.8609, 0.963], ["O", 0.0819, 0.6449, 0.7991], ["B", 0.135, 0.3505, 0.709], ["O", 0.1959, 0.6569, 0.8765], ["O", 0.4429, 0.4513, 0.7909], ["O", 0.7696, 0.0118, 0.8753], ["O", 0.1254, 0.3233, 0.6014], ["O", 0.2364, 0.8137, 0.6768], ["O", 0.2528, 0.3489, 0.966], ["O", 0.6335, 0.8731, 0.7191], ["O", 0.6768, 0.3385, 0.9071], ["O", 0.0939, 0.2204, 0.7198], ["B", 0.3942, 0.3115, 0.7872], ["B", 0.0839, 0.5219, 0.7976], ["O", 0.0309, 0.9924, 0.5997], ["O", 0.9537, 0.4439, 0.6765], ["O", 0.8764, 0.8681, 0.8786], ["B", 0.7286, 0.1891, 0.6114], ["B", 0.8132, 0.4122, 0.6768], ["B", 0.498, 0.7438, 0.614], ["B", 0.3021, 0.6013, 0.7202], ["B", 0.6771, 0.3234, 0.8445], ["B", 0.1533, 0.5604, 0.8957], ["O", 0.4774, 0.961, 0.6891], ["O", 0.3014, 0.7982, 0.7797], ["O", 0.8296, 0.1026, 0.6789], ["O", 0.7059, 0.289, 0.6812], ["B", 0.0991, 0.3332, 0.9142], ["O", 0.1715, 0.4953, 0.811], ["Zn", 0.2048, 0.1869, 0.94], ["B", 0.6713, 0.5747, 0.6151], ["B", 0.4, 0.0259, 0.9022], ["O", 0.1125, 0.358, 0.6821]]}, "structure_after_r2scan": {"lattice_angstrom": [[9.567, 5.524, 0.0], [-9.567, 5.524, 0.0], [0.0, 0.0, 49.662]], "sites_fractional": [["Ga", 0.0065, 0.4985, 0.5665], ["Ga", 0.1621, 0.8329, 0.5636], ["Ga", 0.0018, 0.9961, 0.5639], ["Ga", 0.1631, 0.3325, 0.5641], ["Ga", 0.3384, 0.6726, 0.5658], ["Ga", 0.3391, 0.1753, 0.5636], ["Ga", 0.5073, 0.502, 0.5631], ["Ga", 0.6611, 0.8302, 0.5647], ["Ga", 0.4985, 0.0032, 0.5659], ["Ga", 0.679, 0.3306, 0.5658], ["Ga", 0.8283, 0.6621, 0.5648], ["Ga", 0.8354, 0.1668, 0.5645], ["N", 0.1704, 0.6696, 0.5528], ["N", 0.33, 0.0033, 0.5523], ["N", 0.1686, 0.1682, 0.5519], ["N", 0.3361, 0.5012, 0.5536], ["N", 0.4995, 0.8384, 0.5515], ["N", 0.5105, 0.3352, 0.5522], ["N", 0.6667, 0.6678, 0.5507], ["N", 0.8341, 0.997, 0.5533], ["N", 0.6667, 0.1614, 0.5513], ["N", 0.8407, 0.5012, 0.5529], ["N", 0.9946, 0.8278, 0.5514], ["N", 0.9992, 0.3326, 0.5508], ["Ga", 0.167, 0.6665, 0.5131], ["Ga", 0.3335, 0.0004, 0.5128], ["Ga", 0.1669, 0.1671, 0.5125], ["Ga", 0.3336, 0.5007, 0.5131], ["Ga", 0.5, 0.8346, 0.5128], ["Ga", 0.5023, 0.3335, 0.5126], ["Ga", 0.6672, 0.6674, 0.5121], ["Ga", 0.833, 0.9996, 0.5131], ["Ga", 0.6663, 0.1656, 0.5126], ["Ga", 0.8348, 0.5001, 0.5133], ["Ga", 0.9988, 0.8321, 0.5123], ["Ga", 0.9993, 0.3335, 0.5123], ["N", 0.0, 0.5, 0.4998], ["N", 0.1667, 0.8333, 0.4998], ["N", 0.0, 0.0, 0.4998], ["N", 0.1667, 0.3333, 0.4998], ["N", 0.3333, 0.6667, 0.4998], ["N", 0.3333, 0.1667, 0.4998], ["N", 0.5, 0.5, 0.4998], ["N", 0.6667, 0.8333, 0.4998], ["N", 0.5, 0.0, 0.4998], ["N", 0.6667, 0.3333, 0.4998], ["N", 0.8333, 0.6667, 0.4998], ["N", 0.8333, 0.1667, 0.4998], ["Ga", 0.0, 0.5, 0.4604], ["Ga", 0.1667, 0.8333, 0.4604], ["Ga", 0.0, 0.0, 0.4604], ["Ga", 0.1667, 0.3333, 0.4604], ["Ga", 0.3333, 0.6667, 0.4604], ["Ga", 0.3333, 0.1667, 0.4604], ["Ga", 0.5, 0.5, 0.4604], ["Ga", 0.6667, 0.8333, 0.4604], ["Ga", 0.5, 0.0, 0.4604], ["Ga", 0.6667, 0.3333, 0.4604], ["Ga", 0.8333, 0.6667, 0.4604], ["Ga", 0.8333, 0.1667, 0.4604], ["N", 0.1667, 0.6667, 0.4475], ["N", 0.3333, 1.0, 0.4475], ["N", 0.1667, 0.1667, 0.4475], ["N", 0.3333, 0.5, 0.4475], ["N", 0.5, 0.8333, 0.4475], ["N", 0.5, 0.3333, 0.4475], ["N", 0.6667, 0.6667, 0.4475], ["N", 0.8333, 1.0, 0.4475], ["N", 0.6667, 0.1667, 0.4475], ["N", 0.8333, 0.5, 0.4475], ["N", 0.0, 0.8333, 0.4475], ["N", 1.0, 0.3333, 0.4475], ["Ga", 0.1667, 0.6667, 0.4081], ["Ga", 0.3333, 1.0, 0.4081], ["Ga", 0.1667, 0.1667, 0.4081], ["Ga", 0.3333, 0.5, 0.4081], ["Ga", 0.5, 0.8333, 0.4081], ["Ga", 0.5, 0.3333, 0.4081], ["Ga", 0.6667, 0.6667, 0.4081], ["Ga", 0.8333, 1.0, 0.4081], ["Ga", 0.6667, 0.1667, 0.4081], ["Ga", 0.8333, 0.5, 0.4081], ["Ga", 0.0, 0.8333, 0.4081], ["Ga", 1.0, 0.3333, 0.4081], ["N", 0.0, 0.5, 0.3952], ["N", 0.1667, 0.8333, 0.3952], ["N", 0.0, 0.0, 0.3952], ["N", 0.1667, 0.3333, 0.3952], ["N", 0.3333, 0.6667, 0.3952], ["N", 0.3333, 0.1667, 0.3952], ["N", 0.5, 0.5, 0.3952], ["N", 0.6667, 0.8333, 0.3952], ["N", 0.5, 0.0, 0.3952], ["N", 0.6667, 0.3333, 0.3952], ["N", 0.8333, 0.6667, 0.3952], ["N", 0.8333, 0.1667, 0.3952], ["Ga", 0.0, 0.5, 0.3558], ["Ga", 0.1667, 0.8333, 0.3558], ["Ga", 0.0, 0.0, 0.3558], ["Ga", 0.1667, 0.3333, 0.3558], ["Ga", 0.3333, 0.6667, 0.3558], ["Ga", 0.3333, 0.1667, 0.3558], ["Ga", 0.5, 0.5, 0.3558], ["Ga", 0.6667, 0.8333, 0.3558], ["Ga", 0.5, 0.0, 0.3558], ["Ga", 0.6667, 0.3333, 0.3558], ["Ga", 0.8333, 0.6667, 0.3558], ["Ga", 0.8333, 0.1667, 0.3558], ["N", 0.1667, 0.6667, 0.3429], ["N", 0.3333, 1.0, 0.3429], ["N", 0.1667, 0.1667, 0.3429], ["N", 0.3333, 0.5, 0.3429], ["N", 0.5, 0.8333, 0.3429], ["N", 0.5, 0.3333, 0.3429], ["N", 0.6667, 0.6667, 0.3429], ["N", 0.8333, 1.0, 0.3429], ["N", 0.6667, 0.1667, 0.3429], ["N", 0.8333, 0.5, 0.3429], ["N", 0.0, 0.8333, 0.3429], ["N", 1.0, 0.3333, 0.3429], ["H", 0.3333, 1.0, 0.3224], ["H", 0.1667, 0.1667, 0.3224], ["H", 0.3333, 0.5, 0.3224], ["H", 0.5, 0.8333, 0.3224], ["H", 0.6667, 0.6667, 0.3224], ["H", 0.6667, 0.1667, 0.3224], ["H", 0.8333, 0.5, 0.3224], ["H", 0.0, 0.8333, 0.3224], ["H", 1.0, 0.3333, 0.3224], ["Ga", 0.9991, 0.4977, 0.0004], ["Ga", 0.1666, 0.8348, 0.9994], ["Ga", 0.9991, 0.0002, 0.999], ["Ga", 0.1749, 0.334, 0.9995], ["Ga", 0.3337, 0.6687, 0.0067], ["Ga", 0.3297, 0.1598, 0.998], ["Ga", 0.5018, 0.508, 0.0011], ["Ga", 0.6651, 0.8358, 0.0004], ["Ga", 0.4957, 0.9996, 0.9971], ["Ga", 0.6679, 0.3397, 0.9999], ["Ga", 0.8317, 0.6658, 0.0021], ["Ga", 0.8298, 0.1619, 0.9982], ["N", 0.1649, 0.6671, 0.0131], ["N", 0.3321, 0.9993, 0.0134], ["N", 0.167, 0.1638, 0.0124], ["N", 0.3321, 0.5022, 0.0148], ["N", 0.498, 0.8371, 0.0135], ["N", 0.4957, 0.333, 0.0115], ["N", 0.6672, 0.6714, 0.014], ["N", 0.8353, 0.0003, 0.0134], ["N", 0.6641, 0.1682, 0.0111], ["N", 0.835, 0.4988, 0.0141], ["N", 0.0003, 0.8339, 0.0125], ["N", 0.0022, 0.3299, 0.011], ["Ga", 0.165, 0.6672, 0.0527], ["Ga", 0.3337, 0.0004, 0.0518], ["Ga", 0.1669, 0.1655, 0.0516], ["Ga", 0.3328, 0.4988, 0.0535], ["Ga", 0.5015, 0.8361, 0.0528], ["Ga", 0.4987, 0.332, 0.0514], ["Ga", 0.6668, 0.6679, 0.0526], ["Ga", 0.8345, 0.0005, 0.052], ["Ga", 0.666, 0.1666, 0.051], ["Ga", 0.8331, 0.4993, 0.0527], ["Ga", 0.0005, 0.8344, 0.0518], ["Ga", 0.0001, 0.3319, 0.0512], ["N", 0.0, 0.5, 0.0652], ["N", 0.1667, 0.8333, 0.0652], ["N", 0.0, 0.0, 0.0652], ["N", 0.1667, 0.3333, 0.0652], ["N", 0.3333, 0.6667, 0.0652], ["N", 0.3333, 0.1667, 0.0652], ["N", 0.5, 0.5, 0.0652], ["N", 0.6667, 0.8333, 0.0652], ["N", 0.5, 0.0, 0.0652], ["N", 0.6667, 0.3333, 0.0652], ["N", 0.8333, 0.6667, 0.0652], ["N", 0.8333, 0.1667, 0.0652], ["Ga", 0.0, 0.5, 0.1046], ["Ga", 0.1667, 0.8333, 0.1046], ["Ga", 0.0, 0.0, 0.1046], ["Ga", 0.1667, 0.3333, 0.1046], ["Ga", 0.3333, 0.6667, 0.1046], ["Ga", 0.3333, 0.1667, 0.1046], ["Ga", 0.5, 0.5, 0.1046], ["Ga", 0.6667, 0.8333, 0.1046], ["Ga", 0.5, 0.0, 0.1046], ["Ga", 0.6667, 0.3333, 0.1046], ["Ga", 0.8333, 0.6667, 0.1046], ["Ga", 0.8333, 0.1667, 0.1046], ["N", 0.1667, 0.6667, 0.1175], ["N", 0.3333, 1.0, 0.1175], ["N", 0.1667, 0.1667, 0.1175], ["N", 0.3333, 0.5, 0.1175], ["N", 0.5, 0.8333, 0.1175], ["N", 0.5, 0.3333, 0.1175], ["N", 0.6667, 0.6667, 0.1175], ["N", 0.8333, 1.0, 0.1175], ["N", 0.6667, 0.1667, 0.1175], ["N", 0.8333, 0.5, 0.1175], ["N", 0.0, 0.8333, 0.1175], ["N", 1.0, 0.3333, 0.1175], ["Ga", 0.1667, 0.6667, 0.1569], ["Ga", 0.3333, 1.0, 0.1569], ["Ga", 0.1667, 0.1667, 0.1569], ["Ga", 0.3333, 0.5, 0.1569], ["Ga", 0.5, 0.8333, 0.1569], ["Ga", 0.5, 0.3333, 0.1569], ["Ga", 0.6667, 0.6667, 0.1569], ["Ga", 0.8333, 1.0, 0.1569], ["Ga", 0.6667, 0.1667, 0.1569], ["Ga", 0.8333, 0.5, 0.1569], ["Ga", 0.0, 0.8333, 0.1569], ["Ga", 1.0, 0.3333, 0.1569], ["N", 0.0, 0.5, 0.1698], ["N", 0.1667, 0.8333, 0.1698], ["N", 0.0, 0.0, 0.1698], ["N", 0.1667, 0.3333, 0.1698], ["N", 0.3333, 0.6667, 0.1698], ["N", 0.3333, 0.1667, 0.1698], ["N", 0.5, 0.5, 0.1698], ["N", 0.6667, 0.8333, 0.1698], ["N", 0.5, 0.0, 0.1698], ["N", 0.6667, 0.3333, 0.1698], ["N", 0.8333, 0.6667, 0.1698], ["N", 0.8333, 0.1667, 0.1698], ["Ga", 0.0, 0.5, 0.2092], ["Ga", 0.1667, 0.8333, 0.2092], ["Ga", 0.0, 0.0, 0.2092], ["Ga", 0.1667, 0.3333, 0.2092], ["Ga", 0.3333, 0.6667, 0.2092], ["Ga", 0.3333, 0.1667, 0.2092], ["Ga", 0.5, 0.5, 0.2092], ["Ga", 0.6667, 0.8333, 0.2092], ["Ga", 0.5, 0.0, 0.2092], ["Ga", 0.6667, 0.3333, 0.2092], ["Ga", 0.8333, 0.6667, 0.2092], ["Ga", 0.8333, 0.1667, 0.2092], ["N", 0.1667, 0.6667, 0.2221], ["N", 0.3333, 1.0, 0.2221], ["N", 0.1667, 0.1667, 0.2221], ["N", 0.3333, 0.5, 0.2221], ["N", 0.5, 0.8333, 0.2221], ["N", 0.5, 0.3333, 0.2221], ["N", 0.6667, 0.6667, 0.2221], ["N", 0.8333, 1.0, 0.2221], ["N", 0.6667, 0.1667, 0.2221], ["N", 0.8333, 0.5, 0.2221], ["N", 0.0, 0.8333, 0.2221], ["N", 1.0, 0.3333, 0.2221], ["H", 0.3333, 1.0, 0.2426], ["H", 0.1667, 0.1667, 0.2426], ["H", 0.3333, 0.5, 0.2426], ["H", 0.5, 0.8333, 0.2426], ["H", 0.6667, 0.6667, 0.2426], ["H", 0.6667, 0.1667, 0.2426], ["H", 0.8333, 0.5, 0.2426], ["H", 0.0, 0.8333, 0.2426], ["H", 1.0, 0.3333, 0.2426], ["O", 0.1549, 0.5099, 0.724], ["O", 0.5427, 0.412, 0.6775], ["B", 0.5355, 0.1572, 0.7836], ["O", 0.6984, 0.0803, 0.7416], ["B", 0.806, 0.5688, 0.8272], ["O", 0.8501, 0.5002, 0.8818], ["Zn", 0.9988, 0.1461, 0.6237], ["B", 0.5142, 0.0699, 0.63], ["O", 0.4523, 0.9941, 0.9615], ["O", 0.2783, 0.7565, 0.7183], ["O", 0.0959, 0.5892, 0.921], ["B", 0.9179, 0.6355, 0.8721], ["O", 0.3248, 0.1162, 0.9596], ["O", 0.4967, 0.7345, 0.6418], ["O", 0.8158, 0.6441, 0.9663], ["O", 0.6153, 0.7829, 0.5999], ["O", 0.1348, 0.3554, 0.7731], ["B", 0.4261, 0.3712, 0.616], ["Zn", 0.5909, 0.0178, 0.8587], ["O", 0.5063, 0.2612, 0.7881], ["B", 0.5219, 0.7388, 0.7109], ["O", 0.0741, 0.7716, 0.7129], ["B", 0.7547, 0.177, 0.7628], ["O", 0.9825, 0.7479, 0.8901], ["O", 0.2972, 0.9404, 0.9224], ["B", 0.9355, 0.8435, 0.8954], ["O", 0.3568, 0.2378, 0.6023], ["O", 0.7853, 0.6385, 0.6005], ["O", 0.79, 0.5194, 0.6711], ["B", 0.5657, 0.7643, 0.832], ["Zn", 0.1019, 0.7738, 0.9257], ["O", 0.6599, 0.1252, 0.6326], ["B", 0.6042, 0.9386, 0.743], ["O", 0.5564, 0.2972, 0.8632], ["Zn", 0.6117, 0.5807, 0.7926], ["O", 0.2984, 0.256, 0.6827], ["O", 0.4094, 0.9471, 0.8796], ["O", 0.8073, 0.1251, 0.9625], ["O", 0.14, 0.1482, 0.7626], ["O", 0.402, 0.6368, 0.7231], ["O", 0.6504, 0.8766, 0.966], ["B", 0.4112, 0.8936, 0.776], ["Zn", 0.1084, 0.1334, 0.6881], ["B", 0.1603, 0.7634, 0.7894], ["B", 0.1367, 0.1049, 0.7898], ["O", 0.7247, 0.4293, 0.8298], ["O", 0.5179, 0.6627, 0.8127], ["B", 0.7573, 0.991, 0.954], ["B", 0.9974, 0.838, 0.7123], ["O", 0.4412, 0.1528, 0.9026], ["B", 0.1256, 0.9535, 0.6111], ["O", 0.9709, 0.0536, 0.6559], ["O", 0.8414, 0.1724, 0.6019], ["Zn", 0.3274, 0.499, 0.8063], ["B", 0.0518, 0.4915, 0.9422], ["O", 0.6699, 0.6605, 0.7562], ["O", 0.8544, 0.7395, 0.7207], ["O", 0.0072, 0.5267, 0.9644], ["B", 0.3491, 0.144, 0.6245], ["B", 0.4059, 0.3441, 0.6689], ["O", 0.6593, 0.577, 0.6424], ["B", 0.4005, 0.9508, 0.6753], ["Zn", 0.5086, 0.2614, 0.9401], ["O", 0.4888, 0.8275, 0.8388], ["Zn", 0.6933, 0.1362, 0.6979], ["O", 0.4261, 0.9474, 0.647], ["O", 0.4914, 0.5416, 0.9658], ["O", 0.8244, 0.9626, 0.9333], ["B", 0.1327, 0.2586, 0.7544], ["Zn", 0.3057, 0.7261, 0.8515], ["O", 0.4314, 0.021, 0.7839], ["O", 0.5307, 0.4856, 0.6016], ["O", 0.4722, 0.1756, 0.6347], ["O", 0.4604, 0.0078, 0.6016], ["O", 0.7968, 0.6385, 0.8053], ["B", 0.7671, 0.5238, 0.9529], ["O", 0.6769, 0.388, 0.9629], ["Zn", 0.9542, 0.8251, 0.8], ["B", 0.2016, 0.8018, 0.7042], ["O", 0.7253, 0.3083, 0.6], ["O", 0.7271, 0.8917, 0.6572], ["B", 0.839, 0.0151, 0.6674], ["B", 0.7771, 0.4579, 0.9051], ["B", 0.084, 0.4024, 0.614], ["B", 0.7524, 0.889, 0.8668], ["B", 0.0069, 0.3431, 0.7796], ["O", 0.0012, 0.4281, 0.7983], ["O", 0.0639, 0.4991, 0.6014], ["O", 0.2668, 0.1691, 0.8021], ["B", 0.5984, 0.7852, 0.662], ["O", 0.4103, 0.3616, 0.9322], ["O", 0.2223, 0.0342, 0.6303], ["O", 0.8961, 0.2436, 0.765], ["O", 0.111, 0.2233, 0.9128], ["O", 0.0218, 0.0164, 0.9619], ["O", 0.69, 0.7996, 0.8447], ["O", 0.3871, 0.3722, 0.6407], ["B", 0.552, 0.2575, 0.8884], ["O", 0.9041, 0.6582, 0.8462], ["O", 0.814, 0.5427, 0.9266], ["O", 0.5487, 0.7111, 0.6855], ["O", 0.674, 0.2022, 0.7792], ["O", 0.1425, 0.8436, 0.6014], ["O", 0.3679, 0.7098, 0.6029], ["O", 0.1355, 0.4337, 0.8938], ["O", 0.0292, 0.9637, 0.706], ["B", 0.6637, 0.4996, 0.6647], ["B", 0.9428, 0.9632, 0.9387], ["O", 0.0574, 0.3732, 0.9389], ["B", 0.3215, 0.9728, 0.9525], ["O", 0.0181, 0.0148, 0.8017], ["O", 0.995, 0.9047, 0.9202], ["O", 0.5117, 0.8759, 0.7632], ["B", 0.7642, 0.7007, 0.7391], ["O", 0.1029, 0.8326, 0.7794], ["O", 0.0619, 0.3628, 0.6404], ["B", 0.0327, 0.3921, 0.6665], ["B", 0.3909, 0.4228, 0.9541], ["Zn", 0.2984, 0.8284, 0.6198], ["O", 0.6662, 0.1921, 0.8398], ["O", 0.1919, 0.8538, 0.9628], ["O", 0.0952, 0.6632, 0.8097], ["B", 0.1246, 0.3851, 0.7131], ["O", 0.1649, 0.6515, 0.8765], ["O", 0.4219, 0.4117, 0.7926], ["O", 0.7256, 0.9847, 0.8756], ["O", 0.1303, 0.3187, 0.6008], ["O", 0.2576, 0.8707, 0.6804], ["O", 0.2581, 0.3411, 0.9667], ["O", 0.6147, 0.8634, 0.7222], ["O", 0.6602, 0.3277, 0.9071], ["O", 0.1226, 0.2769, 0.7269], ["B", 0.3929, 0.2757, 0.794], ["B", 0.1057, 0.545, 0.8112], ["O", 0.0373, 0.9945, 0.6007], ["O", 0.9528, 0.4496, 0.6691], ["O", 0.8515, 0.8607, 0.8794], ["B", 0.7414, 0.2058, 0.6122], ["B", 0.8287, 0.4261, 0.682], ["B", 0.5, 0.747, 0.6148], ["B", 0.2776, 0.6351, 0.7223], ["B", 0.6558, 0.3041, 0.8438], ["B", 0.1356, 0.5567, 0.8954], ["O", 0.4989, 0.0181, 0.6929], ["O", 0.2879, 0.7766, 0.7809], ["O", 0.8318, 0.1007, 0.6848], ["O", 0.7591, 0.3294, 0.6999], ["B", 0.1011, 0.337, 0.9147], ["O", 0.2137, 0.5485, 0.8251], ["Zn", 0.2054, 0.1828, 0.9391], ["B", 0.673, 0.5792, 0.616], ["B", 0.383, 0.0056, 0.9], ["O", 0.099, 0.36, 0.686]]}, "definitions": "The barrier for holes is the channel's valence edge less the insulator's, and that for electrons is the insulator's conduction edge less the channel's. By our own rule, the glass's valence edge passes over one filled level for every 20 anions, which in oxides usually puts it 0.2 to 0.7 eV under the highest, and with nitrogen can put it further. Its conduction edge passes over up to as many empty levels that are spread over fewer than ten atoms.", "run_times": ["r²SCAN and HSE06 on the channel's crystal (4 atoms): 11 s on 16 vCPUs (Intel Xeon).", "melt, quench and vibrations of the glass with PET-MAD, 6 runs (132 atoms): 1,327 to 2,971 s each on 4 vCPUs (AMD EPYC, Intel Xeon).", "r²SCAN relaxation of the glass in the DFT code, 6 runs (132 atoms): 280 to 885 s each on 16 vCPUs (Intel Xeon).", "levels of the glass in the DFT code, once with HSE06 and twice with dielectric-dependent PBE0, 6 runs (132 atoms): 388 to 626 s each on 16 vCPUs (Intel Xeon).", "melt and quench of the insulator on the channel with PET-MAD, 10 runs (321 atoms): 849 to 1,729 s each on 16 vCPUs (AMD EPYC, Intel Xeon).", "r²SCAN relaxation of the stack in the DFT code, 10 runs (411 atoms): 554 to 1,565 s each on 16 vCPUs (Intel Xeon)."]}